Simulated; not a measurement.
{"formula": "Sb3As", "space_group": "R-3m", "property": "Bader charges", "method": {"name": "r²SCAN+rVV10, with Bader's analysis of the density", "program": "our DFT code", "known_error": "In our tests on over 100 crystals, our DFT code's and VASP's mean charges of an element differed by 0.01 e in the median, and by about 0.3 e at most, in perchlorates, where our DFT code's match a calculation with all the electrons."}, "notes": ["Sites are numbered by element in the order of the structure's list, and are given only where an element's atoms differ by 0.05 e or more.", "A Bader charge is not an oxidation state: in a salt it's usually smaller, and in an alloy it also counts how the atoms share the space.", "Our own script averages the atoms' charges, and gives any maximum of the density on a bond between two like atoms of a non-metal or metalloid to those atoms.", "Electrons between the atoms, as in an electride, count as an atom's unless the density has a maximum there.", "The values leave out spin–orbit coupling."], "values": {"mean_charges_e": {"Sb": 0.13, "As": -0.39}, "charges_of_unlike_sites_e": {"Sb1": -0.07, "Sb2": 0.23}, "mean_basin_volumes_Å3": {"Sb": 27.3, "As": 24.1}}, "structure": {"cell": {"a": 4.218, "c": 20.612}, "sites": [["Sb", "3a", 0, 0, 0], ["Sb", "6c", 0, 0, 0.2449], ["As", "3b", 0, 0, 0.5]], "relaxed_in": "r²SCAN+rVV10", "starting_structure": "a calculated one from the Alexandria database"}, "ground_state": {"method": "r²SCAN+rVV10", "program": "our DFT code", "energy_above_hull_meV_per_atom": 73, "magnetic_order": "none"}, "notes_on_the_results": {"notes": ["The remaining notes are on the crystal's structure and ground state.", "Another structure of this formula, one from Alexandria in space group Pmm2, lies 38 meV per atom below the crystal."]}, "run_times": {"this_property": ["Our DFT code, r²SCAN+rVV10 single point with Bader charges (4 atoms, 2,048 k-points): 35 s on 4 vCPUs (Intel Xeon)."]}}